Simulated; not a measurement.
{"series": "on GaN(10-10), with one NH₂ on each top Ga and one H on each top N: MMe₃ binds at N–H and loses Me as CH₄", "what_changes": "the central atom M", "about": "These values are gathered from the members' own records, and the series may have further members that aren't given here. A pair of members is compared in the methods that have both. The methods disagree on it if two put it in opposite orders, each by more than any stated margin, and it's otherwise too close to tell if one is within that margin. Signs are counted likewise. A percentage is null where the mean size is within the margin. Agreement between methods doesn't show that they're right.", "quantities": [{"quantity": "the adsorption energy, in eV", "methods_and_checks": ["Plane-wave PAW DFT on slabs in VASP 6.6.1, with no zero-point terms. A learned potential proposed the structures, r²SCAN+rVV10 converged them, and any other method is a single point on those. This sort of step missed our check against measurements. Against 4 measured apparent activation energies, of silanes with silica's OH and of water with Al–CH₃, with zero-point terms added, r²SCAN+rVV10 was off by 0.27 eV on average (31% of their mean size), and too low in 2. On the same structures the error was 0.26 eV (30%) in HSE06-D3(BJ), 0.28 eV (33%) in rev-vdW-DF2, 0.48 eV (56%) in RPBE. Of 5 differences over 0.3 eV between those cases, r²SCAN+rVV10 had the right sign in 3, and was off by 0.45 eV (55%) on average. One reference was measured in supercritical CO₂, and one is our slope through two measured rates. No barrier of a metal precursor, or on a nitride, was checked. As a rough test of energies, one molecule's ligand exchanges in r²SCAN+rVV10 released this share of a whole cycle's measured heat, which includes the film's condensation: 72% for Al₂O₃. These checks, and any counts of repeated searches, are from calculations in our DFT code, another code. On our DFT code's structures for 81 cases, VASP's barriers and energies differed from that code's by a mean 0.016 eV in r²SCAN+rVV10 (1.4% of their mean size), by 0.009 eV or less in HSE06-D3(BJ) and RPBE (under 1%), and by 0.031 eV in rev-vdW-DF2 (3%). In the 38 quickest of 64 cases that were repeated whole, r²SCAN+rVV10's values differed by a median 0.013 eV (1%). But three of those searches ended with another path or site, and had values up to fourfold, or 1.5 eV, apart. RPBE has no dispersion term, so can put a state that dispersion binds, as it does a large adsorbed molecule, far too high. The methods' agreement is therefore also counted without it."], "members": [{"member": "Al (monomer)", "r²SCAN+rVV10": -1.6, "HSE06-D3(BJ)": -1.63, "rev-vdW-DF2": -1.35, "RPBE": -0.25}, {"member": "In", "note": "Its own record lists a doubt.", "r²SCAN+rVV10": -1.14, "HSE06-D3(BJ)": -1.2, "rev-vdW-DF2": -0.9, "RPBE": 0.16}], "agreement": {"margin": 0.03, "all methods but RPBE": {"on_each_member's_sign": {"agree": 2, "disagree": 0}, "on_each_pair's_order": {"agree": 1, "disagree": 0}}, "all methods": {"on_each_member's_sign": {"agree": 1, "disagree": 1}, "on_each_pair's_order": {"agree": 1, "disagree": 0}}, "HSE06-D3(BJ) against r²SCAN+rVV10": {"on_each_member's_sign": {"agree": 2, "disagree": 0}, "on_each_pair's_order": {"agree": 1, "disagree": 0}, "mean_difference": -0.045, "mean_absolute_difference_as_percent_of_the_mean_size": 3.3, "mean_absolute_difference_in_changes_between_members_as_percent_of_their_mean_size": 6.5}, "rev-vdW-DF2 against r²SCAN+rVV10": {"on_each_member's_sign": {"agree": 2, "disagree": 0}, "on_each_pair's_order": {"agree": 1, "disagree": 0}, "mean_difference": 0.245, "mean_absolute_difference_as_percent_of_the_mean_size": 17.9, "mean_absolute_difference_in_changes_between_members_as_percent_of_their_mean_size": 2.2}, "RPBE against r²SCAN+rVV10": {"on_each_member's_sign": {"agree": 1, "disagree": 1}, "on_each_pair's_order": {"agree": 1, "disagree": 0}, "mean_difference": 1.32, "mean_absolute_difference_as_percent_of_the_mean_size": 96.7, "mean_absolute_difference_in_changes_between_members_as_percent_of_their_mean_size": 10.9}}}, {"quantity": "the reaction energy, in eV", "methods_and_checks": ["Plane-wave PAW DFT on slabs in VASP 6.6.1, with no zero-point terms. A learned potential proposed the structures, r²SCAN+rVV10 converged them, and any other method is a single point on those. This sort of step missed our check against measurements. Against 4 measured apparent activation energies, of silanes with silica's OH and of water with Al–CH₃, with zero-point terms added, r²SCAN+rVV10 was off by 0.27 eV on average (31% of their mean size), and too low in 2. On the same structures the error was 0.26 eV (30%) in HSE06-D3(BJ), 0.28 eV (33%) in rev-vdW-DF2, 0.48 eV (56%) in RPBE. Of 5 differences over 0.3 eV between those cases, r²SCAN+rVV10 had the right sign in 3, and was off by 0.45 eV (55%) on average. One reference was measured in supercritical CO₂, and one is our slope through two measured rates. No barrier of a metal precursor, or on a nitride, was checked. As a rough test of energies, one molecule's ligand exchanges in r²SCAN+rVV10 released this share of a whole cycle's measured heat, which includes the film's condensation: 72% for Al₂O₃. These checks, and any counts of repeated searches, are from calculations in our DFT code, another code. On our DFT code's structures for 81 cases, VASP's barriers and energies differed from that code's by a mean 0.016 eV in r²SCAN+rVV10 (1.4% of their mean size), by 0.009 eV or less in HSE06-D3(BJ) and RPBE (under 1%), and by 0.031 eV in rev-vdW-DF2 (3%). In the 38 quickest of 64 cases that were repeated whole, r²SCAN+rVV10's values differed by a median 0.013 eV (1%). But three of those searches ended with another path or site, and had values up to fourfold, or 1.5 eV, apart. RPBE has no dispersion term, so can put a state that dispersion binds, as it does a large adsorbed molecule, far too high. The methods' agreement is therefore also counted without it."], "members": [{"member": "Al (monomer)", "r²SCAN+rVV10": -2.6, "HSE06-D3(BJ)": -2.63, "rev-vdW-DF2": -2.35, "RPBE": -1.36}, {"member": "In", "note": "Its own record lists a doubt.", "r²SCAN+rVV10": -1.95, "HSE06-D3(BJ)": -1.95, "rev-vdW-DF2": -1.65, "RPBE": -0.66}], "agreement": {"margin": 0.03, "all methods but RPBE": {"on_each_member's_sign": {"agree": 2, "disagree": 0}, "on_each_pair's_order": {"agree": 1, "disagree": 0}}, "all methods": {"on_each_member's_sign": {"agree": 2, "disagree": 0}, "on_each_pair's_order": {"agree": 1, "disagree": 0}}, "HSE06-D3(BJ) against r²SCAN+rVV10": {"on_each_member's_sign": {"agree": 2, "disagree": 0}, "on_each_pair's_order": {"agree": 1, "disagree": 0}, "mean_difference": -0.015, "mean_absolute_difference_as_percent_of_the_mean_size": 0.7, "mean_absolute_difference_in_changes_between_members_as_percent_of_their_mean_size": 4.6}, "rev-vdW-DF2 against r²SCAN+rVV10": {"on_each_member's_sign": {"agree": 2, "disagree": 0}, "on_each_pair's_order": {"agree": 1, "disagree": 0}, "mean_difference": 0.275, "mean_absolute_difference_as_percent_of_the_mean_size": 12.1, "mean_absolute_difference_in_changes_between_members_as_percent_of_their_mean_size": 7.7}, "RPBE against r²SCAN+rVV10": {"on_each_member's_sign": {"agree": 2, "disagree": 0}, "on_each_pair's_order": {"agree": 1, "disagree": 0}, "mean_difference": 1.27, "mean_absolute_difference_as_percent_of_the_mean_size": 55.6, "mean_absolute_difference_in_changes_between_members_as_percent_of_their_mean_size": 7.7}}}]}